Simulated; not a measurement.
{"material": "amorphous Ti₀.₉Ca₀.₁O₁.₉ on GaN", "family": "amorphous insulators on GaN and silicon carbide", "design": {"channel": "GaN", "host": "Ti", "guest": "Ca", "share": 0.1, "nitrogen": 0}, "what": "one periodic stack of amorphous Ti₀.₉Ca₀.₁O₁.₉ and GaN(0001), with two interfaces", "formula": "Ca4Ga120Ti34H18N120O81", "method": "Quenched from the melt with the learned potential PET-MAD, and partly relaxed in r²SCAN with the channel's inner planes held. The barriers use this stack's line-up, HSE06 edges for the channel, and dielectric-dependent PBE0 edges for the vibrating glass. The channel is two mirrored halves, whose backs are capped with hydrogen and face each other across a gap.", "check_against_measurements": {"summary": "Barriers for holes were compared with 18 photoemission values from three groups, mostly of simple oxides on GaN. A change of insulator within one group's values was 0.63 eV off, against 1.03 eV for predicting no change, but among the metal oxides alone it was hardly better than predicting no change. Barriers for electrons failed the same check (1.6 eV off, no better than no change), and oxynitrides, the interface's own dipole and the other properties are unchecked.", "properties": {"barrier for holes": {"bar": "missed, with an error in a change of 0.63 eV, where 0.5 was allowed and predicting no change gives 1.03", "least_change_taken_as_resolved": "0.65 eV"}}, "failed": {"barrier for electrons": "an error in a change of 1.63 eV, against a bar of 0.50 and 1.60 for predicting no change"}}, "known_limit": "Against 12 measured cases on GaN and SiC, ten of this method's conduction edges were within about 0.8 eV, as often high as low. MgO's was about 3 eV too low, and that of an oxide of Al and Ti 1.5 eV too high. So a change in the barrier for electrons between insulators was no better than predicting none.", "caveats": ["By our own rule, a cell is partly crystallised if its cations' strongest Bragg peak is over half a perfect crystal's. Glassy ones have 0.15 to 0.4 of it, and some lie between.", "The hybrid's gaps of these glasses can miss those of real films by about 2 eV either way. Silica's is 9.9 eV against a measured 8.9 (Afanas'ev and Stesmans, 2000), and MgO's barriers on GaN are 2.3 eV for holes and 0.1 for electrons, against a measured 1.2 and 2.8 (Supardan and colleagues, 2019)."], "against_photoemission": "This very pair wasn't compared. In the check's TiO₂ on GaN, the insulator's conduction edge over the channel's valence edge is 0.53 eV above one group's measured value, and the barrier for holes is 0.34 eV above one group's measured value. This design may miss by another amount.", "quench_ps": 14.4, "partly_crystallised": false, "strongest_bragg_peak_of_the_cations": 0.412, "barriers_ev": {"electrons": 0.76, "holes": 0.653}, "r2scan_gap_at_one_k_point_ev": 2.322, "largest_force_left_ev_angstrom": 0.051, "structure_from_learned_potential": {"lattice_angstrom": [[9.567, 5.524, 0.0], [-9.567, 5.524, 0.0], [0.0, 0.0, 45.586]], "sites_fractional": [["Ga", 0.0005, 0.5037, 0.6172], ["Ga", 0.1693, 0.8341, 0.6139], ["Ga", 0.0036, 0.0037, 0.6122], ["Ga", 0.1701, 0.3376, 0.6129], ["Ga", 0.3331, 0.6673, 0.6156], ["Ga", 0.3332, 0.1663, 0.6159], ["Ga", 0.5022, 0.5043, 0.6148], ["Ga", 0.6698, 0.8351, 0.6144], ["Ga", 0.5016, 0.0011, 0.6184], ["Ga", 0.6711, 0.337, 0.6172], ["Ga", 0.8329, 0.667, 0.6139], ["Ga", 0.8317, 0.1649, 0.6162], ["N", 0.1668, 0.665, 0.6009], ["N", 0.3371, 0.0024, 0.6019], ["N", 0.1705, 0.1709, 0.5999], ["N", 0.3362, 0.5038, 0.6004], ["N", 0.501, 0.8345, 0.6026], ["N", 0.5021, 0.335, 0.6031], ["N", 0.6677, 0.6685, 0.6001], ["N", 0.8345, 0.0015, 0.6001], ["N", 0.6663, 0.168, 0.6027], ["N", 0.8357, 0.5013, 0.6011], ["N", 0.0015, 0.8342, 0.6013], ["N", 0.9991, 0.3351, 0.603], ["Ga", 0.1663, 0.6655, 0.5585], ["Ga", 0.3347, 0.0007, 0.5589], ["Ga", 0.1678, 0.1674, 0.5577], ["Ga", 0.3342, 0.5011, 0.558], ["Ga", 0.4999, 0.8337, 0.5592], ["Ga", 0.5007, 0.3335, 0.5593], ["Ga", 0.6667, 0.667, 0.5579], ["Ga", 0.833, 0.0003, 0.5579], ["Ga", 0.6662, 0.1666, 0.5595], ["Ga", 0.8337, 0.4996, 0.5586], ["Ga", 0.0001, 0.8329, 0.5581], ["Ga", 0.9992, 0.3337, 0.5591], ["N", 0.0, 0.5, 0.5445], ["N", 0.1667, 0.8333, 0.5445], ["N", 0.0, 0.0, 0.5445], ["N", 0.1667, 0.3333, 0.5445], ["N", 0.3333, 0.6667, 0.5445], ["N", 0.3333, 0.1667, 0.5445], ["N", 0.5, 0.5, 0.5445], ["N", 0.6667, 0.8333, 0.5445], ["N", 0.5, 0.0, 0.5445], ["N", 0.6667, 0.3333, 0.5445], ["N", 0.8333, 0.6667, 0.5445], ["N", 0.8333, 0.1667, 0.5445], ["Ga", 0.0, 0.5, 0.5015], ["Ga", 0.1667, 0.8333, 0.5015], ["Ga", 0.0, 0.0, 0.5015], ["Ga", 0.1667, 0.3333, 0.5015], ["Ga", 0.3333, 0.6667, 0.5015], ["Ga", 0.3333, 0.1667, 0.5015], ["Ga", 0.5, 0.5, 0.5015], ["Ga", 0.6667, 0.8333, 0.5015], ["Ga", 0.5, 0.0, 0.5015], ["Ga", 0.6667, 0.3333, 0.5015], ["Ga", 0.8333, 0.6667, 0.5015], ["Ga", 0.8333, 0.1667, 0.5015], ["N", 0.1667, 0.6667, 0.4875], ["N", 0.3333, 1.0, 0.4875], ["N", 0.1667, 0.1667, 0.4875], ["N", 0.3333, 0.5, 0.4875], ["N", 0.5, 0.8333, 0.4875], ["N", 0.5, 0.3333, 0.4875], ["N", 0.6667, 0.6667, 0.4875], ["N", 0.8333, 1.0, 0.4875], ["N", 0.6667, 0.1667, 0.4875], ["N", 0.8333, 0.5, 0.4875], ["N", 0.0, 0.8333, 0.4875], ["N", 1.0, 0.3333, 0.4875], ["Ga", 0.1667, 0.6667, 0.4446], ["Ga", 0.3333, 1.0, 0.4446], ["Ga", 0.1667, 0.1667, 0.4446], ["Ga", 0.3333, 0.5, 0.4446], ["Ga", 0.5, 0.8333, 0.4446], ["Ga", 0.5, 0.3333, 0.4446], ["Ga", 0.6667, 0.6667, 0.4446], ["Ga", 0.8333, 1.0, 0.4446], ["Ga", 0.6667, 0.1667, 0.4446], ["Ga", 0.8333, 0.5, 0.4446], ["Ga", 0.0, 0.8333, 0.4446], ["Ga", 1.0, 0.3333, 0.4446], ["N", 0.0, 0.5, 0.4305], ["N", 0.1667, 0.8333, 0.4305], ["N", 0.0, 0.0, 0.4305], ["N", 0.1667, 0.3333, 0.4305], ["N", 0.3333, 0.6667, 0.4305], ["N", 0.3333, 0.1667, 0.4305], ["N", 0.5, 0.5, 0.4305], ["N", 0.6667, 0.8333, 0.4305], ["N", 0.5, 0.0, 0.4305], ["N", 0.6667, 0.3333, 0.4305], ["N", 0.8333, 0.6667, 0.4305], ["N", 0.8333, 0.1667, 0.4305], ["Ga", 0.0, 0.5, 0.3876], ["Ga", 0.1667, 0.8333, 0.3876], ["Ga", 0.0, 0.0, 0.3876], ["Ga", 0.1667, 0.3333, 0.3876], ["Ga", 0.3333, 0.6667, 0.3876], ["Ga", 0.3333, 0.1667, 0.3876], ["Ga", 0.5, 0.5, 0.3876], ["Ga", 0.6667, 0.8333, 0.3876], ["Ga", 0.5, 0.0, 0.3876], ["Ga", 0.6667, 0.3333, 0.3876], ["Ga", 0.8333, 0.6667, 0.3876], ["Ga", 0.8333, 0.1667, 0.3876], ["N", 0.1667, 0.6667, 0.3736], ["N", 0.3333, 1.0, 0.3736], ["N", 0.1667, 0.1667, 0.3736], ["N", 0.3333, 0.5, 0.3736], ["N", 0.5, 0.8333, 0.3736], ["N", 0.5, 0.3333, 0.3736], ["N", 0.6667, 0.6667, 0.3736], ["N", 0.8333, 1.0, 0.3736], ["N", 0.6667, 0.1667, 0.3736], ["N", 0.8333, 0.5, 0.3736], ["N", 0.0, 0.8333, 0.3736], ["N", 1.0, 0.3333, 0.3736], ["H", 0.3333, 1.0, 0.3512], ["H", 0.1667, 0.1667, 0.3512], ["H", 0.3333, 0.5, 0.3512], ["H", 0.5, 0.8333, 0.3512], ["H", 0.6667, 0.6667, 0.3512], ["H", 0.6667, 0.1667, 0.3512], ["H", 0.8333, 0.5, 0.3512], ["H", 0.0, 0.8333, 0.3512], ["H", 1.0, 0.3333, 0.3512], ["Ga", 0.999, 0.4989, 0.0011], ["Ga", 0.1668, 0.8349, 0.998], ["Ga", 0.9951, 0.9981, 0.9999], ["Ga", 0.1658, 0.3352, 0.0015], ["Ga", 0.3356, 0.6667, 0.0001], ["Ga", 0.3351, 0.1674, 0.0011], ["Ga", 0.4968, 0.499, 0.0019], ["Ga", 0.6667, 0.8359, 0.0001], ["Ga", 0.4962, 0.9968, 0.9998], ["Ga", 0.6654, 0.3334, 0.0029], ["Ga", 0.831, 0.6655, 0.0], ["Ga", 0.8334, 0.1684, 0.9998], ["N", 0.168, 0.6688, 0.0127], ["N", 0.3317, 0.9982, 0.0143], ["N", 0.165, 0.1654, 0.0131], ["N", 0.3326, 0.5006, 0.0154], ["N", 0.4995, 0.8339, 0.0146], ["N", 0.4982, 0.3337, 0.0157], ["N", 0.6653, 0.6679, 0.0139], ["N", 0.832, 0.002, 0.0148], ["N", 0.6638, 0.164, 0.0136], ["N", 0.8337, 0.5015, 0.0149], ["N", 0.9989, 0.8319, 0.0131], ["N", 0.9982, 0.3321, 0.0152], ["Ga", 0.1674, 0.6676, 0.0563], ["Ga", 0.3331, 0.9992, 0.0568], ["Ga", 0.1663, 0.1663, 0.0566], ["Ga", 0.3334, 0.5005, 0.0576], ["Ga", 0.5002, 0.8335, 0.057], ["Ga", 0.4995, 0.3332, 0.0578], ["Ga", 0.6669, 0.6674, 0.0569], ["Ga", 0.8332, 0.0004, 0.057], ["Ga", 0.6663, 0.1655, 0.0568], ["Ga", 0.8339, 0.5008, 0.0574], ["Ga", 0.0003, 0.8331, 0.0564], ["Ga", 0.9995, 0.3328, 0.0574], ["N", 0.0, 0.5, 0.071], ["N", 0.1667, 0.8333, 0.071], ["N", 0.0, 0.0, 0.071], ["N", 0.1667, 0.3333, 0.071], ["N", 0.3333, 0.6667, 0.071], ["N", 0.3333, 0.1667, 0.071], ["N", 0.5, 0.5, 0.071], ["N", 0.6667, 0.8333, 0.071], ["N", 0.5, 0.0, 0.071], ["N", 0.6667, 0.3333, 0.071], ["N", 0.8333, 0.6667, 0.071], ["N", 0.8333, 0.1667, 0.071], ["Ga", 0.0, 0.5, 0.1139], ["Ga", 0.1667, 0.8333, 0.1139], ["Ga", 0.0, 0.0, 0.1139], ["Ga", 0.1667, 0.3333, 0.1139], ["Ga", 0.3333, 0.6667, 0.1139], ["Ga", 0.3333, 0.1667, 0.1139], ["Ga", 0.5, 0.5, 0.1139], ["Ga", 0.6667, 0.8333, 0.1139], ["Ga", 0.5, 0.0, 0.1139], ["Ga", 0.6667, 0.3333, 0.1139], ["Ga", 0.8333, 0.6667, 0.1139], ["Ga", 0.8333, 0.1667, 0.1139], ["N", 0.1667, 0.6667, 0.128], ["N", 0.3333, 1.0, 0.128], ["N", 0.1667, 0.1667, 0.128], ["N", 0.3333, 0.5, 0.128], ["N", 0.5, 0.8333, 0.128], ["N", 0.5, 0.3333, 0.128], ["N", 0.6667, 0.6667, 0.128], ["N", 0.8333, 1.0, 0.128], ["N", 0.6667, 0.1667, 0.128], ["N", 0.8333, 0.5, 0.128], ["N", 0.0, 0.8333, 0.128], ["N", 1.0, 0.3333, 0.128], ["Ga", 0.1667, 0.6667, 0.1709], ["Ga", 0.3333, 1.0, 0.1709], ["Ga", 0.1667, 0.1667, 0.1709], ["Ga", 0.3333, 0.5, 0.1709], ["Ga", 0.5, 0.8333, 0.1709], ["Ga", 0.5, 0.3333, 0.1709], ["Ga", 0.6667, 0.6667, 0.1709], ["Ga", 0.8333, 1.0, 0.1709], ["Ga", 0.6667, 0.1667, 0.1709], ["Ga", 0.8333, 0.5, 0.1709], ["Ga", 0.0, 0.8333, 0.1709], ["Ga", 1.0, 0.3333, 0.1709], ["N", 0.0, 0.5, 0.185], ["N", 0.1667, 0.8333, 0.185], ["N", 0.0, 0.0, 0.185], ["N", 0.1667, 0.3333, 0.185], ["N", 0.3333, 0.6667, 0.185], ["N", 0.3333, 0.1667, 0.185], ["N", 0.5, 0.5, 0.185], ["N", 0.6667, 0.8333, 0.185], ["N", 0.5, 0.0, 0.185], ["N", 0.6667, 0.3333, 0.185], ["N", 0.8333, 0.6667, 0.185], ["N", 0.8333, 0.1667, 0.185], ["Ga", 0.0, 0.5, 0.2279], ["Ga", 0.1667, 0.8333, 0.2279], ["Ga", 0.0, 0.0, 0.2279], ["Ga", 0.1667, 0.3333, 0.2279], ["Ga", 0.3333, 0.6667, 0.2279], ["Ga", 0.3333, 0.1667, 0.2279], ["Ga", 0.5, 0.5, 0.2279], ["Ga", 0.6667, 0.8333, 0.2279], ["Ga", 0.5, 0.0, 0.2279], ["Ga", 0.6667, 0.3333, 0.2279], ["Ga", 0.8333, 0.6667, 0.2279], ["Ga", 0.8333, 0.1667, 0.2279], ["N", 0.1667, 0.6667, 0.2419], ["N", 0.3333, 1.0, 0.2419], ["N", 0.1667, 0.1667, 0.2419], ["N", 0.3333, 0.5, 0.2419], ["N", 0.5, 0.8333, 0.2419], ["N", 0.5, 0.3333, 0.2419], ["N", 0.6667, 0.6667, 0.2419], ["N", 0.8333, 1.0, 0.2419], ["N", 0.6667, 0.1667, 0.2419], ["N", 0.8333, 0.5, 0.2419], ["N", 0.0, 0.8333, 0.2419], ["N", 1.0, 0.3333, 0.2419], ["H", 0.3333, 1.0, 0.2643], ["H", 0.1667, 0.1667, 0.2643], ["H", 0.3333, 0.5, 0.2643], ["H", 0.5, 0.8333, 0.2643], ["H", 0.6667, 0.6667, 0.2643], ["H", 0.6667, 0.1667, 0.2643], ["H", 0.8333, 0.5, 0.2643], ["H", 0.0, 0.8333, 0.2643], ["H", 1.0, 0.3333, 0.2643], ["O", 0.5071, 0.5468, 0.6547], ["O", 0.3027, 0.1576, 0.6559], ["O", 0.9891, 0.6788, 0.8201], ["Ti", 0.1395, 0.0596, 0.7712], ["O", 0.5523, 0.2679, 0.8122], ["Ti", 0.2298, 0.6339, 0.8847], ["O", 0.3111, 0.3497, 0.9119], ["O", 0.8442, 0.9211, 0.9045], ["Ti", 0.7144, 0.9349, 0.8761], ["O", 0.9358, 0.358, 0.8112], ["O", 0.3873, 0.0485, 0.8408], ["O", 0.8436, 0.1797, 0.9588], ["Ti", 0.8387, 0.0144, 0.9374], ["O", 0.17, 0.0312, 0.915], ["Ti", 0.1961, 0.2093, 0.6748], ["O", 0.0095, 0.6886, 0.7014], ["Ti", 0.6149, 0.4084, 0.8372], ["O", 0.5505, 0.3943, 0.7434], ["Ti", 0.851, 0.6685, 0.7979], ["O", 0.5342, 0.1068, 0.721], ["Ti", 0.0076, 0.0357, 0.8388], ["O", 0.8527, 0.7032, 0.7543], ["O", 0.4926, 0.6253, 0.9137], ["O", 0.0181, 0.0327, 0.6525], ["O", 0.7056, 0.3645, 0.657], ["O", 0.0477, 0.5537, 0.8706], ["O", 0.7061, 0.0044, 0.7863], ["Ti", 0.9464, 0.7963, 0.721], ["O", 0.2129, 0.5397, 0.706], ["O", 0.4755, 0.9733, 0.9582], ["O", 0.0092, 0.1885, 0.9199], ["O", 0.5066, 0.6362, 0.7027], ["O", 0.1774, 0.8145, 0.6534], ["O", 0.3282, 0.5836, 0.8619], ["Ti", 0.5004, 0.7151, 0.7392], ["Ti", 0.8604, 0.4744, 0.8862], ["Ti", 0.4173, 0.9702, 0.8715], ["O", 0.3491, 0.7028, 0.7567], ["O", 0.6696, 0.8671, 0.9601], ["O", 0.803, 0.646, 0.6541], ["Ti", 0.3453, 0.5228, 0.6793], ["O", 0.951, 0.9735, 0.9605], ["Ti", 0.3935, 0.0943, 0.7999], ["O", 0.797, 0.1117, 0.7277], ["O", 0.6945, 0.5745, 0.8187], ["O", 0.2962, 0.8293, 0.7056], ["Ti", 0.4882, 0.5881, 0.8743], ["Ti", 0.1612, 0.6947, 0.6798], ["O", 0.1803, 0.3732, 0.9619], ["Ti", 0.1952, 0.5208, 0.746], ["O", 0.8221, 0.126, 0.6557], ["Ti", 0.6402, 0.0854, 0.7511], ["O", 0.3384, 0.1998, 0.7746], ["O", 0.235, 0.8039, 0.8674], ["Ti", 0.05, 0.7462, 0.857], ["Ca", 0.6591, 0.1897, 0.9281], ["O", 0.3232, 0.3457, 0.7008], ["O", 0.1687, 0.2003, 0.7434], ["Ti", 0.3404, 0.4894, 0.9374], ["Ti", 0.9739, 0.1652, 0.7356], ["O", 0.5012, 0.4387, 0.8615], ["Ti", 0.4775, 0.9607, 0.697], ["Ti", 0.923, 0.4051, 0.7769], ["O", 0.8798, 0.3493, 0.9096], ["Ti", 0.7345, 0.4913, 0.7404], ["O", 0.2039, 0.9554, 0.7919], ["Ti", 0.5001, 0.8373, 0.9377], ["O", 0.3077, 0.6434, 0.6565], ["O", 0.1073, 0.9246, 0.7371], ["O", 0.7481, 0.3783, 0.8559], ["O", 0.8453, 0.0432, 0.8489], ["O", 0.8341, 0.8512, 0.6999], ["O", 0.3489, 0.4824, 0.7542], ["O", 0.8118, 0.4173, 0.7164], ["O", 0.5901, 0.9974, 0.8613], ["O", 0.6584, 0.3424, 0.9628], ["O", 0.7402, 0.2454, 0.7691], ["Ca", 0.7285, 0.166, 0.8227], ["O", 0.1274, 0.1742, 0.864], ["O", 0.0222, 0.1492, 0.6977], ["O", 0.6651, 0.9872, 0.9149], ["O", 0.8637, 0.8478, 0.8074], ["O", 0.7076, 0.8397, 0.6547], ["O", 0.0878, 0.5831, 0.7632], ["O", 0.8044, 0.6427, 0.9592], ["O", 0.3806, 0.6726, 0.9604], ["O", 0.5036, 0.9912, 0.6584], ["O", 0.994, 0.4759, 0.9615], ["O", 0.8116, 0.4958, 0.7783], ["Ti", 0.1563, 0.1842, 0.9023], ["O", 0.1719, 0.8585, 0.9573], ["Ti", 0.3051, 0.018, 0.9371], ["Ti", 0.6805, 0.6802, 0.6772], ["O", 0.044, 0.9045, 0.8548], ["O", 0.4693, 0.016, 0.778], ["O", 0.3852, 0.7982, 0.9058], ["O", 0.0335, 0.3384, 0.7535], ["O", 0.1835, 0.5076, 0.9165], ["Ti", 0.7779, 0.8963, 0.7794], ["Ca", 0.2401, 0.8286, 0.7568], ["Ca", 0.9671, 0.8204, 0.9272], ["O", 0.4885, 0.4792, 0.9608], ["O", 0.0818, 0.114, 0.8044], ["O", 0.358, 0.1582, 0.9613], ["O", 0.5619, 0.8892, 0.7231], ["O", 0.9338, 0.001, 0.7563], ["O", 0.7342, 0.5867, 0.7045], ["Ti", 0.3612, 0.3343, 0.7434], ["O", 0.6287, 0.7576, 0.8628], ["O", 0.6323, 0.7369, 0.7645], ["Ti", 0.6549, 0.4849, 0.9443], ["O", 0.9218, 0.6702, 0.8881], ["Ti", 0.8304, 0.5005, 0.6796], ["Ti", 0.0159, 0.3645, 0.9369], ["Ti", 0.8684, 0.0126, 0.6735], ["O", 0.2061, 0.3548, 0.6537], ["O", 0.4369, 0.0732, 0.9053], ["O", 0.6956, 0.4477, 0.9094], ["O", 0.9971, 0.5273, 0.6584]]}, "structure_after_r2scan": {"lattice_angstrom": [[9.567, 5.524, 0.0], [-9.567, 5.524, 0.0], [0.0, 0.0, 45.586]], "sites_fractional": [["Ga", 0.0, 0.5041, 0.6166], ["Ga", 0.1693, 0.8349, 0.6139], ["Ga", 0.0019, 0.0049, 0.6145], ["Ga", 0.1702, 0.3377, 0.6125], ["Ga", 0.3322, 0.6669, 0.6158], ["Ga", 0.3337, 0.1665, 0.6152], ["Ga", 0.502, 0.5059, 0.6147], ["Ga", 0.6704, 0.8371, 0.6158], ["Ga", 0.5011, 0.9995, 0.6182], ["Ga", 0.67, 0.3372, 0.6167], ["Ga", 0.8324, 0.6675, 0.6139], ["Ga", 0.8325, 0.166, 0.6161], ["N", 0.1667, 0.666, 0.6008], ["N", 0.3376, 0.002, 0.6017], ["N", 0.1693, 0.1698, 0.6001], ["N", 0.3359, 0.5045, 0.6002], ["N", 0.501, 0.8335, 0.6027], ["N", 0.5019, 0.3365, 0.6028], ["N", 0.6681, 0.6709, 0.6004], ["N", 0.8342, 0.0021, 0.6006], ["N", 0.6659, 0.1678, 0.6028], ["N", 0.8352, 0.5021, 0.6009], ["N", 0.0014, 0.8362, 0.6019], ["N", 0.9995, 0.336, 0.6027], ["Ga", 0.1665, 0.6658, 0.5585], ["Ga", 0.3348, 0.0005, 0.5588], ["Ga", 0.1671, 0.1668, 0.558], ["Ga", 0.3342, 0.5013, 0.558], ["Ga", 0.5002, 0.8335, 0.5594], ["Ga", 0.5006, 0.3339, 0.5592], ["Ga", 0.6668, 0.6677, 0.5582], ["Ga", 0.8332, 0.0001, 0.5584], ["Ga", 0.6661, 0.1665, 0.5595], ["Ga", 0.8337, 0.5, 0.5586], ["Ga", 0.0001, 0.8338, 0.5586], ["Ga", 0.9992, 0.3338, 0.559], ["N", 0.0, 0.5, 0.5445], ["N", 0.1667, 0.8333, 0.5445], ["N", 0.0, 0.0, 0.5445], ["N", 0.1667, 0.3333, 0.5445], ["N", 0.3333, 0.6667, 0.5445], ["N", 0.3333, 0.1667, 0.5445], ["N", 0.5, 0.5, 0.5445], ["N", 0.6667, 0.8333, 0.5445], ["N", 0.5, 0.0, 0.5445], ["N", 0.6667, 0.3333, 0.5445], ["N", 0.8333, 0.6667, 0.5445], ["N", 0.8333, 0.1667, 0.5445], ["Ga", 0.0, 0.5, 0.5015], ["Ga", 0.1667, 0.8333, 0.5015], ["Ga", 0.0, 0.0, 0.5015], ["Ga", 0.1667, 0.3333, 0.5015], ["Ga", 0.3333, 0.6667, 0.5015], ["Ga", 0.3333, 0.1667, 0.5015], ["Ga", 0.5, 0.5, 0.5015], ["Ga", 0.6667, 0.8333, 0.5015], ["Ga", 0.5, 0.0, 0.5015], ["Ga", 0.6667, 0.3333, 0.5015], ["Ga", 0.8333, 0.6667, 0.5015], ["Ga", 0.8333, 0.1667, 0.5015], ["N", 0.1667, 0.6667, 0.4875], ["N", 0.3333, 1.0, 0.4875], ["N", 0.1667, 0.1667, 0.4875], ["N", 0.3333, 0.5, 0.4875], ["N", 0.5, 0.8333, 0.4875], ["N", 0.5, 0.3333, 0.4875], ["N", 0.6667, 0.6667, 0.4875], ["N", 0.8333, 1.0, 0.4875], ["N", 0.6667, 0.1667, 0.4875], ["N", 0.8333, 0.5, 0.4875], ["N", 0.0, 0.8333, 0.4875], ["N", 1.0, 0.3333, 0.4875], ["Ga", 0.1667, 0.6667, 0.4446], ["Ga", 0.3333, 1.0, 0.4446], ["Ga", 0.1667, 0.1667, 0.4446], ["Ga", 0.3333, 0.5, 0.4446], ["Ga", 0.5, 0.8333, 0.4446], ["Ga", 0.5, 0.3333, 0.4446], ["Ga", 0.6667, 0.6667, 0.4446], ["Ga", 0.8333, 1.0, 0.4446], ["Ga", 0.6667, 0.1667, 0.4446], ["Ga", 0.8333, 0.5, 0.4446], ["Ga", 0.0, 0.8333, 0.4446], ["Ga", 1.0, 0.3333, 0.4446], ["N", 0.0, 0.5, 0.4305], ["N", 0.1667, 0.8333, 0.4305], ["N", 0.0, 0.0, 0.4305], ["N", 0.1667, 0.3333, 0.4305], ["N", 0.3333, 0.6667, 0.4305], ["N", 0.3333, 0.1667, 0.4305], ["N", 0.5, 0.5, 0.4305], ["N", 0.6667, 0.8333, 0.4305], ["N", 0.5, 0.0, 0.4305], ["N", 0.6667, 0.3333, 0.4305], ["N", 0.8333, 0.6667, 0.4305], ["N", 0.8333, 0.1667, 0.4305], ["Ga", 0.0, 0.5, 0.3876], ["Ga", 0.1667, 0.8333, 0.3876], ["Ga", 0.0, 0.0, 0.3876], ["Ga", 0.1667, 0.3333, 0.3876], ["Ga", 0.3333, 0.6667, 0.3876], ["Ga", 0.3333, 0.1667, 0.3876], ["Ga", 0.5, 0.5, 0.3876], ["Ga", 0.6667, 0.8333, 0.3876], ["Ga", 0.5, 0.0, 0.3876], ["Ga", 0.6667, 0.3333, 0.3876], ["Ga", 0.8333, 0.6667, 0.3876], ["Ga", 0.8333, 0.1667, 0.3876], ["N", 0.1667, 0.6667, 0.3736], ["N", 0.3333, 1.0, 0.3736], ["N", 0.1667, 0.1667, 0.3736], ["N", 0.3333, 0.5, 0.3736], ["N", 0.5, 0.8333, 0.3736], ["N", 0.5, 0.3333, 0.3736], ["N", 0.6667, 0.6667, 0.3736], ["N", 0.8333, 1.0, 0.3736], ["N", 0.6667, 0.1667, 0.3736], ["N", 0.8333, 0.5, 0.3736], ["N", 0.0, 0.8333, 0.3736], ["N", 1.0, 0.3333, 0.3736], ["H", 0.3333, 1.0, 0.3512], ["H", 0.1667, 0.1667, 0.3512], ["H", 0.3333, 0.5, 0.3512], ["H", 0.5, 0.8333, 0.3512], ["H", 0.6667, 0.6667, 0.3512], ["H", 0.6667, 0.1667, 0.3512], ["H", 0.8333, 0.5, 0.3512], ["H", 0.0, 0.8333, 0.3512], ["H", 1.0, 0.3333, 0.3512], ["Ga", 0.9991, 0.4971, 0.0007], ["Ga", 0.1665, 0.8329, 0.9979], ["Ga", 0.9941, 0.9953, 0.9994], ["Ga", 0.1655, 0.3331, 0.0012], ["Ga", 0.3361, 0.6643, 0.9994], ["Ga", 0.3344, 0.1652, 0.0006], ["Ga", 0.4963, 0.4965, 0.0015], ["Ga", 0.6664, 0.8342, 0.9999], ["Ga", 0.4956, 0.9947, 0.9998], ["Ga", 0.6651, 0.3312, 0.0026], ["Ga", 0.8301, 0.6629, 0.9998], ["Ga", 0.8337, 0.1665, 0.9996], ["N", 0.1686, 0.6669, 0.0124], ["N", 0.3313, 0.9966, 0.0141], ["N", 0.1644, 0.163, 0.0129], ["N", 0.3326, 0.4987, 0.015], ["N", 0.4991, 0.8319, 0.0144], ["N", 0.4979, 0.3313, 0.0154], ["N", 0.6648, 0.666, 0.0136], ["N", 0.8319, 0.0002, 0.0146], ["N", 0.6639, 0.1621, 0.0134], ["N", 0.8335, 0.4993, 0.0147], ["N", 0.9985, 0.8296, 0.013], ["N", 0.9983, 0.3305, 0.015], ["Ga", 0.1675, 0.6674, 0.0561], ["Ga", 0.333, 0.9991, 0.0568], ["Ga", 0.1661, 0.1659, 0.0564], ["Ga", 0.3333, 0.5003, 0.0574], ["Ga", 0.5, 0.8332, 0.0568], ["Ga", 0.4993, 0.333, 0.0576], ["Ga", 0.6667, 0.6671, 0.0567], ["Ga", 0.8332, 0.0003, 0.0569], ["Ga", 0.6663, 0.1653, 0.0567], ["Ga", 0.8339, 0.5006, 0.0572], ["Ga", 0.0002, 0.8328, 0.0563], ["Ga", 0.9995, 0.3327, 0.0573], ["N", 0.0, 0.5, 0.071], ["N", 0.1667, 0.8333, 0.071], ["N", 0.0, 0.0, 0.071], ["N", 0.1667, 0.3333, 0.071], ["N", 0.3333, 0.6667, 0.071], ["N", 0.3333, 0.1667, 0.071], ["N", 0.5, 0.5, 0.071], ["N", 0.6667, 0.8333, 0.071], ["N", 0.5, 0.0, 0.071], ["N", 0.6667, 0.3333, 0.071], ["N", 0.8333, 0.6667, 0.071], ["N", 0.8333, 0.1667, 0.071], ["Ga", 0.0, 0.5, 0.1139], ["Ga", 0.1667, 0.8333, 0.1139], ["Ga", 0.0, 0.0, 0.1139], ["Ga", 0.1667, 0.3333, 0.1139], ["Ga", 0.3333, 0.6667, 0.1139], ["Ga", 0.3333, 0.1667, 0.1139], ["Ga", 0.5, 0.5, 0.1139], ["Ga", 0.6667, 0.8333, 0.1139], ["Ga", 0.5, 0.0, 0.1139], ["Ga", 0.6667, 0.3333, 0.1139], ["Ga", 0.8333, 0.6667, 0.1139], ["Ga", 0.8333, 0.1667, 0.1139], ["N", 0.1667, 0.6667, 0.128], ["N", 0.3333, 1.0, 0.128], ["N", 0.1667, 0.1667, 0.128], ["N", 0.3333, 0.5, 0.128], ["N", 0.5, 0.8333, 0.128], ["N", 0.5, 0.3333, 0.128], ["N", 0.6667, 0.6667, 0.128], ["N", 0.8333, 1.0, 0.128], ["N", 0.6667, 0.1667, 0.128], ["N", 0.8333, 0.5, 0.128], ["N", 0.0, 0.8333, 0.128], ["N", 1.0, 0.3333, 0.128], ["Ga", 0.1667, 0.6667, 0.1709], ["Ga", 0.3333, 1.0, 0.1709], ["Ga", 0.1667, 0.1667, 0.1709], ["Ga", 0.3333, 0.5, 0.1709], ["Ga", 0.5, 0.8333, 0.1709], ["Ga", 0.5, 0.3333, 0.1709], ["Ga", 0.6667, 0.6667, 0.1709], ["Ga", 0.8333, 1.0, 0.1709], ["Ga", 0.6667, 0.1667, 0.1709], ["Ga", 0.8333, 0.5, 0.1709], ["Ga", 0.0, 0.8333, 0.1709], ["Ga", 1.0, 0.3333, 0.1709], ["N", 0.0, 0.5, 0.185], ["N", 0.1667, 0.8333, 0.185], ["N", 0.0, 0.0, 0.185], ["N", 0.1667, 0.3333, 0.185], ["N", 0.3333, 0.6667, 0.185], ["N", 0.3333, 0.1667, 0.185], ["N", 0.5, 0.5, 0.185], ["N", 0.6667, 0.8333, 0.185], ["N", 0.5, 0.0, 0.185], ["N", 0.6667, 0.3333, 0.185], ["N", 0.8333, 0.6667, 0.185], ["N", 0.8333, 0.1667, 0.185], ["Ga", 0.0, 0.5, 0.2279], ["Ga", 0.1667, 0.8333, 0.2279], ["Ga", 0.0, 0.0, 0.2279], ["Ga", 0.1667, 0.3333, 0.2279], ["Ga", 0.3333, 0.6667, 0.2279], ["Ga", 0.3333, 0.1667, 0.2279], ["Ga", 0.5, 0.5, 0.2279], ["Ga", 0.6667, 0.8333, 0.2279], ["Ga", 0.5, 0.0, 0.2279], ["Ga", 0.6667, 0.3333, 0.2279], ["Ga", 0.8333, 0.6667, 0.2279], ["Ga", 0.8333, 0.1667, 0.2279], ["N", 0.1667, 0.6667, 0.2419], ["N", 0.3333, 1.0, 0.2419], ["N", 0.1667, 0.1667, 0.2419], ["N", 0.3333, 0.5, 0.2419], ["N", 0.5, 0.8333, 0.2419], ["N", 0.5, 0.3333, 0.2419], ["N", 0.6667, 0.6667, 0.2419], ["N", 0.8333, 1.0, 0.2419], ["N", 0.6667, 0.1667, 0.2419], ["N", 0.8333, 0.5, 0.2419], ["N", 0.0, 0.8333, 0.2419], ["N", 1.0, 0.3333, 0.2419], ["H", 0.3333, 1.0, 0.2643], ["H", 0.1667, 0.1667, 0.2643], ["H", 0.3333, 0.5, 0.2643], ["H", 0.5, 0.8333, 0.2643], ["H", 0.6667, 0.6667, 0.2643], ["H", 0.6667, 0.1667, 0.2643], ["H", 0.8333, 0.5, 0.2643], ["H", 0.0, 0.8333, 0.2643], ["H", 1.0, 0.3333, 0.2643], ["O", 0.5062, 0.5505, 0.6542], ["O", 0.3038, 0.1515, 0.6551], ["O", 0.9927, 0.6656, 0.819], ["Ti", 0.142, 0.0462, 0.7708], ["O", 0.5598, 0.2573, 0.8105], ["Ti", 0.2322, 0.6243, 0.8842], ["O", 0.3047, 0.3335, 0.9121], ["O", 0.842, 0.9114, 0.9042], ["Ti", 0.7112, 0.9209, 0.8758], ["O", 0.923, 0.3404, 0.8096], ["O", 0.3913, 0.0433, 0.8403], ["O", 0.8447, 0.1757, 0.9587], ["Ti", 0.8369, 0.0086, 0.9368], ["O", 0.1654, 0.0196, 0.9139], ["Ti", 0.1904, 0.1988, 0.6724], ["O", 0.0066, 0.6872, 0.7004], ["Ti", 0.6125, 0.3906, 0.8375], ["O", 0.5445, 0.3782, 0.741], ["Ti", 0.8505, 0.6502, 0.7976], ["O", 0.5356, 0.0914, 0.7194], ["Ti", 0.0051, 0.0227, 0.8382], ["O", 0.855, 0.6942, 0.7545], ["O", 0.4904, 0.6045, 0.912], ["O", 0.0153, 0.0423, 0.6541], ["O", 0.7018, 0.3662, 0.6564], ["O", 0.0484, 0.5446, 0.8706], ["O", 0.7087, 0.9853, 0.7835], ["Ti", 0.9477, 0.7934, 0.7213], ["O", 0.2108, 0.5319, 0.7057], ["O", 0.4751, 0.9707, 0.9582], ["O", 0.0035, 0.1794, 0.919], ["O", 0.5054, 0.6337, 0.7024], ["O", 0.1803, 0.8148, 0.6534], ["O", 0.3276, 0.5729, 0.8607], ["Ti", 0.4894, 0.6916, 0.7408], ["Ti", 0.8611, 0.4665, 0.886], ["Ti", 0.4166, 0.9615, 0.871], ["O", 0.3395, 0.6843, 0.7588], ["O", 0.6674, 0.8629, 0.9599], ["O", 0.8005, 0.6477, 0.654], ["Ti", 0.3447, 0.5161, 0.6786], ["O", 0.9482, 0.9666, 0.9602], ["Ti", 0.3971, 0.0868, 0.7988], ["O", 0.8011, 0.0775, 0.7172], ["O", 0.6983, 0.5586, 0.8203], ["O", 0.2932, 0.8178, 0.7057], ["Ti", 0.4866, 0.5737, 0.8727], ["Ti", 0.1582, 0.6893, 0.6786], ["O", 0.1773, 0.3638, 0.9614], ["Ti", 0.1879, 0.5083, 0.7452], ["O", 0.8283, 0.1387, 0.6558], ["Ti", 0.6278, 0.0573, 0.7498], ["O", 0.3398, 0.1864, 0.7735], ["O", 0.2378, 0.7935, 0.8662], ["Ti", 0.0517, 0.735, 0.8561], ["Ca", 0.6584, 0.1853, 0.9277], ["O", 0.3203, 0.3393, 0.6997], ["O", 0.1651, 0.1898, 0.7443], ["Ti", 0.3387, 0.4783, 0.9363], ["Ti", 0.9719, 0.1509, 0.7358], ["O", 0.4929, 0.4199, 0.8603], ["Ti", 0.4736, 0.9414, 0.6963], ["Ti", 0.9145, 0.3896, 0.7751], ["O", 0.8805, 0.3434, 0.9099], ["Ti", 0.7293, 0.4837, 0.7389], ["O", 0.2092, 0.9448, 0.7922], ["Ti", 0.4987, 0.835, 0.9382], ["O", 0.302, 0.6384, 0.6564], ["O", 0.1135, 0.917, 0.7374], ["O", 0.7453, 0.3629, 0.8567], ["O", 0.8398, 0.0259, 0.8479], ["O", 0.8389, 0.8472, 0.6992], ["O", 0.3496, 0.474, 0.7516], ["O", 0.8088, 0.4138, 0.715], ["O", 0.5861, 0.9815, 0.8604], ["O", 0.6564, 0.3366, 0.9624], ["O", 0.7495, 0.223, 0.7634], ["Ca", 0.7244, 0.1424, 0.821], ["O", 0.1225, 0.1639, 0.8632], ["O", 0.034, 0.1517, 0.6988], ["O", 0.6646, 0.9813, 0.9144], ["O", 0.8603, 0.8286, 0.8066], ["O", 0.7056, 0.8485, 0.6564], ["O", 0.0751, 0.5682, 0.7605], ["O", 0.8025, 0.6363, 0.9591], ["O", 0.381, 0.6679, 0.9597], ["O", 0.5022, 0.9775, 0.658], ["O", 0.9949, 0.4727, 0.9612], ["O", 0.8006, 0.4768, 0.7769], ["Ti", 0.1493, 0.1715, 0.9016], ["O", 0.1714, 0.8533, 0.9571], ["Ti", 0.3017, 0.0121, 0.9367], ["Ti", 0.6834, 0.6869, 0.6776], ["O", 0.0458, 0.8937, 0.8535], ["O", 0.4758, 0.0077, 0.7769], ["O", 0.3856, 0.7872, 0.9055], ["O", 0.0294, 0.3246, 0.7528], ["O", 0.1839, 0.4979, 0.916], ["Ti", 0.7767, 0.8724, 0.7776], ["Ca", 0.2344, 0.8118, 0.7569], ["Ca", 0.9632, 0.8102, 0.9267], ["O", 0.4862, 0.4731, 0.9606], ["O", 0.0755, 0.0967, 0.8035], ["O", 0.3524, 0.1528, 0.9606], ["O", 0.5531, 0.873, 0.7258], ["O", 0.9321, 0.9814, 0.7544], ["O", 0.7305, 0.5845, 0.7045], ["Ti", 0.3574, 0.323, 0.7407], ["O", 0.629, 0.7443, 0.8621], ["O", 0.6257, 0.7106, 0.7643], ["Ti", 0.6532, 0.4792, 0.9439], ["O", 0.9224, 0.663, 0.8869], ["Ti", 0.8269, 0.502, 0.6787], ["Ti", 0.0153, 0.3578, 0.9374], ["Ti", 0.856, 0.0277, 0.6789], ["O", 0.2087, 0.3534, 0.6529], ["O", 0.4346, 0.0628, 0.905], ["O", 0.6964, 0.4431, 0.9092], ["O", 0.9941, 0.528, 0.6575]]}, "definitions": "The barrier for holes is the channel's valence edge less the insulator's, and that for electrons is the insulator's conduction edge less the channel's. By our own rule, the glass's valence edge passes over one filled level for every 20 anions, which in oxides usually puts it 0.2 to 0.7 eV under the highest, and with nitrogen can put it further. Its conduction edge passes over up to as many empty levels that are spread over fewer than ten atoms.", "run_times": ["r²SCAN and HSE06 on the channel's crystal (4 atoms): 11 s on 16 vCPUs (Intel Xeon).", "melt, quench and vibrations of the glass with PET-MAD, 6 runs (107 atoms): 1,808 to 2,379 s each on 4 vCPUs (AMD EPYC).", "r²SCAN relaxation of the glass in the DFT code, 6 runs (107 atoms): 238 to 727 s each on 16 vCPUs (Intel Xeon).", "levels of the glass in the DFT code, once with HSE06 and twice with dielectric-dependent PBE0, 6 runs (107 atoms): 481 to 1,075 s each on 16 vCPUs (Intel Xeon).", "melt and quench of the insulator on the channel with PET-MAD, 10 runs (287 atoms): 1,204 to 1,695 s each on 16 vCPUs (AMD EPYC).", "r²SCAN relaxation of the stack in the DFT code, 10 runs (377 atoms): 394 to 1,107 s each on 16 vCPUs (Intel Xeon)."]}